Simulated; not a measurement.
{"formula": "MnIrGe", "space_group": "P-62m", "property": "magnetic moments under pressure", "method": {"name": "r²SCAN, from cells of slightly less and more volume with the shape and atoms relaxed, at 0 K", "program": "dft", "known_error": "In our tests of r²SCAN on three strongly magnetic metals, the net moment's fall with pressure was within 12% of the measured one in two of them, but three times too small in YFe₂, and in 29 crystals whose d ln m/d ln V was 1 or more, another meta-GGA found no magnetic order in half, and typically differed by a factor of two in the rest."}, "notes": ["r²SCAN can give V, Cr or Mn moments that are too large, or that the real metal lacks, and may then make it far too soft. In one test, on ten metals in which a third or more of the atoms were of those elements and had at least 1 μB, three bulk moduli were 24 to 43% below the measured ones, and the rest within 18%.", "The values leave out spin–orbit coupling.", "The remaining notes are on the crystal's structure and ground state.", "r²SCAN can give a metal moments that are too large, or that the real one lacks, and can choose the wrong order.", "r²SCAN's large moments on Mn made several metals' volumes over 5% too large in our tests."], "structure": {"cell": {"a": 6.49, "c": 3.706}, "sites": [["Mn", "3f", 0.411, 0, 0], ["Ir", "3g", 0.743, 0, 0.5], ["Ge", "1a", 0, 0, 0], ["Ge", "2d", "1/3", "2/3", 0.5]], "relaxed_in": "r²SCAN", "starting_structure": "a calculated one from the Open Quantum Materials Database"}, "values": {"log_moment_slope_with_log_volume": 0.4, "hydrostatic_bulk_modulus_GPa": 174}, "ground_state": {"method": "r²SCAN", "program": "dft", "energy_above_hull_meV_per_atom": 7, "magnetic_order": "ferromagnetic"}, "notes_on_the_results": {"notes": ["With 2% less and more volume (steps of 0.02 in ln V), and the shape and atoms relaxed, in the same magnetic order, the pressure changes by +3.65 and −3.31 GPa, which is a bulk modulus of 174 GPa. Each 1% of volume changes a by 0.26% and c by 0.47%.", "The integral of the spin density's size, which is 1.50 μB per atom, changes by −0.79% when squeezed and by +0.79% when stretched, so d ln m/d ln V is 0.40. The net moment changes by −0.023 and +0.024 μB per formula unit.", "The remaining notes are on the crystal's structure and ground state.", "The crystal lies 7 meV per atom above another structure of this formula, one built by analogy with a form of MnRhGe, in space group Ima2."]}, "run_times": {"this_property": ["r²SCAN relaxation in a fixed cell, 5 runs (9 atoms, 832 k-points, spin-polarised): from 19 s (2 steps) to 36 s (4 steps) on 16 vCPUs (AMD EPYC), summing to 2.2 min."]}}